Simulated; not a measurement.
{"property": "how strain changes a point defect's energies", "host": "fcc Au", "formula": "Au", "defect": "Sn on a site of Au", "symbol": "Sn_Au", "method": "Plane-wave PAW DFT, in a supercell of 108 sites with 6×6×6 k-points, Methfessel–Paxton smearing of 0.2 eV and the defect's own symmetry, at 0 K and without vibrations, dispersion or spin–orbit coupling. It started on that site and was rattled and relaxed, and no other site was searched. PBEsol relaxed the atoms to 0.005 eV/Å without strain, and to 0.01 at each strain of the series. r²SCAN and RPBE each moved the atoms again, without strain. Each method has its own lattice and elastic constants, and its cutoff's middle is 390 eV in PBEsol, 450 eV in r²SCAN and 390 eV in RPBE. Each relaxed cell was searched for lower electronic states of that symmetry. A strained one starts from the unstrained structure and magnetic order, so another form may come lower under strain. Dipoles come from the stress less the perfect supercell's, averaged over the defect's own symmetry.", "known_error": "On about 4×4×4 k-points the main method (PBEsol, or RPBE in Fe, Co and Ni) missed 63 measured volumes of solutes and vacancies in elemental metals by just over 25% of their mean size on average, with every clear sign right, which narrowly fails a mark that was set beforehand. It was worst in iron and for both vacancies that were checked, whose contractions came out about twice the measured ones. No compound was checked. The series' departures from straight lines depend on the k-mesh, and are unsure.", "definitions": "Strain and stress are positive in tension. The conventional cell's a lies along x and its b in the plane of x and y, and tensors are listed as xx, yy, zz, yz, xz and xy. The elastic dipole is minus the formation energy's slope in the strain, with the atoms' chemical potentials fixed. The relaxation volume is that energy's slope in the pressure, where 1 Å³ is 6.24 meV/GPa. It's the crystal's change of volume at a fixed number of sites. An atom's listed neighbours are only its nearest, and may leave out bonds that are over about a tenth longer. Under biaxial strain the crystal is a film on the named plane with a free face, and under uniaxial stress a bar along the named direction with free sides, both by linear elasticity.", "notes": [], "host_crystal": {"space_group": "Fm-3m", "a_b_c_Å": {"PBEsol": [4.083, 4.083, 4.083], "r²SCAN": [4.124, 4.124, 4.124], "RPBE": [4.198, 4.198, 4.198]}, "volume_per_atom_Å3": {"PBEsol": 17.01, "r²SCAN": 17.54, "RPBE": 18.5}, "bulk_modulus_GPa": {"PBEsol": 175, "r²SCAN": 154, "RPBE": 121}, "elastic_constants_in_PBEsol_GPa": {"C11": 193, "C12": 166, "C44": 34}}, "structure_in_PBEsol": {"point_group_within_0.04_Å": "m-3m", "in_words": "One Sn has 12 Au at 2.91 Å, and lies on a site of Au, which in the perfect crystal has 12 neighbours at a mean 2.89 Å.", "nearest_atoms_Å": ["Sn 0.00 0.00 0.00", "Au 2.06 2.06 0.00", "Au 2.06 0.00 2.06", "Au 2.06 0.00 -2.06", "Au -2.06 2.06 0.00", "Au -2.06 -2.06 0.00", "Au 0.00 -2.06 -2.06", "Au -2.06 0.00 2.06", "Au 0.00 2.06 2.06", "Au 0.00 -2.06 2.06", "Au 2.06 -2.06 0.00", "Au -2.06 0.00 -2.06", "Au 0.00 2.06 -2.06"]}, "Bader_charges_and_volumes_in_PBEsol": "Sn +0.93 e and 15.6 Å³", "elastic_dipole_eV": {"PBEsol": [5.7, 5.7, 5.7, 0.0, 0.0, 0.0], "r²SCAN": [4.7, 4.7, 4.7, 0.0, 0.0, 0.0], "RPBE": [4.3, 4.3, 4.3, 0.0, 0.0, 0.0]}, "relaxation_volume_Å3": {"PBEsol": 5.2, "r²SCAN": 4.9, "RPBE": 5.7}, "slopes_of_the_formation_energy": {"meV_per_%_of_biaxial_strain": {"(1 1 1)": {"PBEsol": -36, "r²SCAN": -26, "RPBE": -25}}, "meV_per_%_of_strain_under_uniaxial_stress": {"[1 0 0]": {"PBEsol": -4, "r²SCAN": -3, "RPBE": -3}}}, "agreement_of_the_methods": "Each of the defect's volumes and slopes has 3 methods. Of the 2 that aren't close to zero, they agree on every sign, and their range is a median 22% of the largest size.", "series_in_PBEsol": {"hydrostatic_pressure": {"volume_change_%": [-1.5, 0.0, 1.5], "pressure_GPa": [2.75, 0.0, -2.5], "defect": {"change_in_formation_energy_meV": [87, 0, -85], "mean_distance_from_Sn_to_its_12_nearest_Au_Å": [2.897, 2.913, 2.929]}}, "biaxial_strain_on_(1 1 1)": {"strain_%": [-2.0, -1.0, 0.0, 1.0, 2.0], "stress_GPa": [-4.1, -1.83, 0.0, 1.45, 2.59], "volume_change_per_unit_strain": 0.62, "defect": {"change_in_formation_energy_meV": [22, 6, 0, -62, -112], "mean_distance_from_Sn_to_its_12_nearest_Au_Å": [2.9, 2.907, 2.913, 2.92, 2.928]}}, "uniaxial_stress_along_[1 0 0]": {"strain_%": [-1.0, 0.0, 1.0], "stress_GPa": [-0.35, 0.0, 0.42], "volume_change_per_unit_strain": 0.07, "defect": {"change_in_formation_energy_meV": [-1, 0, -9], "mean_distance_from_Sn_to_its_12_nearest_Au_Å": [2.913, 2.913, 2.914]}}}, "run_times": ["PBEsol relaxation, in the DFT code (108 atoms): 31 s on 32 vCPUs (AMD EPYC).", "PBEsol relaxation and search for lower states of the perfect supercell, in the DFT code (108 atoms): 96 s on 32 vCPUs (Intel Xeon).", "PBEsol relaxation and search for lower states, in the DFT code (108 atoms): 114 s on 32 vCPUs (AMD EPYC).", "PBEsol relaxations and searches for lower states under strain of the perfect supercell, in the DFT code, 3 runs (108 atoms): 174 to 736 s each on 32 vCPUs (AMD EPYC).", "PBEsol relaxations and searches for lower states under strain, in the DFT code, 3 runs (108 atoms): 433 to 1,295 s each on 32 vCPUs (Intel Xeon).", "r²SCAN relaxation and search for lower states of the perfect supercell, in the DFT code (108 atoms): 199 s on 32 vCPUs (AMD EPYC).", "r²SCAN relaxation and search for lower states, in the DFT code (108 atoms): 166 s on 32 vCPUs (AMD EPYC).", "RPBE relaxation and search for lower states of the perfect supercell, in the DFT code (108 atoms): 80 s on 32 vCPUs (AMD EPYC).", "RPBE relaxation and search for lower states, in the DFT code (108 atoms): 149 s on 32 vCPUs (AMD EPYC 9755)."]}